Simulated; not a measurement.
{"formula": "C16H10Cl4O6Zn", "space_group": "P-1", "property": "spin–orbit splittings at the band edges", "method": {"name": "r²SCAN with spin–orbit coupling", "program": "dft", "known_error": "In our tests on 11 semiconductors with no atom heavier than tellurium, r²SCAN's split-off energies were typically 5% under the measured ones (in Carrier and Wei, arXiv:cond-mat/0403409), while its gaps are usually too narrow, and its spin splittings have had only one test against measurement (Sakano et al., arXiv:1205.3005)."}, "notes": ["The bands, and so the gap, were made self-consistent with spin–orbit coupling, with no atom moved.", "The crystal has an inversion, which with time reversal keeps every level twofold, so no band's spins are split.", "Coordinates of k are in the reciprocal axes of the conventional cell.", "The remaining notes are on the crystal's structure and ground state.", "The gap in r²SCAN+rVV10 is typically 20 to 30% too narrow, by our tests."], "structure": {"cell": {"a": 4.666, "b": 10.249, "c": 18.537, "alpha": 80.19, "beta": 90.49, "gamma": 83.2}, "sites": [["Zn", "2i", 0.1704, 0.0373, 0.4127], ["H", "2i", 0.1682, 0.6113, 0.9017], ["H", "2i", 0.1877, 0.6021, 0.4598], ["H", "2i", 0.2365, 0.3355, 0.2662], ["H", "2i", 0.3412, 0.063, 0.0252], ["H", "2i", 0.3099, 0.3247, 0.8016], ["H", "2i", 0.39, 0.7678, 0.8109], ["H", "2i", 0.3754, 0.0814, 0.2372], ["H", "2i", 0.425, 0.9129, 0.2777], ["H", "2i", 0.4993, 0.6251, 0.5091], ["H", "2i", 0.4541, 0.3063, 0.3895], ["C", "2i", 0.0532, 0.0107, 0.112], ["C", "2i", 0.1039, 0.7172, 0.8974], ["C", "2i", 0.1007, 0.2354, 0.0567], ["C", "2i", 0.1392, 0.7733, 0.5099], ["C", "2i", 0.1555, 0.9438, 0.8411], ["C", "2i", 0.1811, 0.0994, 0.0611], ["C", "2i", 0.2299, 0.8069, 0.8461], ["C", "2i", 0.2426, 0.4218, 0.6897], ["C", "2i", 0.2638, 0.6295, 0.5104], ["C", "2i", 0.3016, 0.5265, 0.635], ["C", "2i", 0.3, 0.97, 0.6756], ["C", "2i", 0.3593, 0.4063, 0.7601], ["C", "2i", 0.3881, 0.4017, 0.2784], ["C", "2i", 0.4596, 0.0014, 0.7411], ["C", "2i", 0.4562, 0.5042, 0.2248], ["C", "2i", 0.489, 0.6138, 0.6517], ["O", "2i", 0.0304, 0.9717, 0.6787], ["O", "2i", 0.0623, 0.2019, 0.4479], ["O", "2i", 0.1734, 0.5353, 0.5678], ["O", "2i", 0.2517, 0.8564, 0.4645], ["O", "2i", 0.2729, 0.0394, 0.795], ["O", "2i", 0.435, 0.9455, 0.6197], ["Cl", "2i", 0.0276, 0.3059, 0.669], ["Cl", "2i", 0.1517, 0.8416, 0.1178], ["Cl", "2i", 0.2622, 0.3445, 0.9925], ["Cl", "2i", 0.3036, 0.5222, 0.1378]], "relaxed_in": "r²SCAN+rVV10", "starting_structure": "a measured one from the Crystallography Open Database"}, "values": {"r²SCAN_gap_without_the_coupling_eV": 3.43, "r²SCAN_gap_with_the_coupling_eV": 3.43, "valence_top_at": "near k = (0.5, 0.08, −0.5)", "conduction_bottom_at": "zone-boundary point k = (0.5, 0.5, 0.5)", "valence_spin_splitting_meV": 0, "valence_spin_splitting_coefficient_α_eV_Å": 0, "conduction_spin_splitting_meV": 0, "conduction_spin_splitting_coefficient_α_eV_Å": 0}, "ground_state": {"method": "r²SCAN+rVV10", "program": "dft", "energy_above_hull_meV_per_atom": 284, "magnetic_order": "none"}, "notes_on_the_results": {"notes": ["Without the coupling, neither edge is a threefold level that lies clear of the other bands, so no split-off energy is given.", "The remaining notes are on the crystal's structure and ground state.", "Its volume ends 5% smaller than in the measured structure from which it began. The calculation leaves out thermal and zero-point expansion."]}, "run_times": {"this_property": ["r²SCAN single point, 2 runs (74 atoms): 9 s (12 k-points) and 27 s (48 k-points) on 16 vCPUs (AMD EPYC).", "r²SCAN single point with band energies, 2 runs (74 atoms, 12 k-points): 23 s (bands at 36 k-points) and 23 s (bands at 22 k-points) on 16 vCPUs (AMD EPYC).", "r²SCAN+SOC single point with band energies (74 atoms, 12 k-points, with a search for the band edges over many further k-points): 39 s on 16 vCPUs (AMD EPYC).", "Together these used 32 vCPU-minutes."]}}